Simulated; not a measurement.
{"series": "Guests put into the same voids of amorphous Ta₄N₅, in which only the guest changes", "guest": "Pt", "host": "amorphous Ta₄N₅", "what": "One extra Pt atom, put in turn into each cell's roomiest void and the roomiest that lies 4.5 Å or more from that, and the lowest way that was found out of the place in which it comes to rest. That can be the site of a host atom, which it has pushed away. These are single hops, often uphill or with neighbours moving too, and not a path across the film.", "method": "Plane-wave PAW DFT in our DFT code, in neutral cells at the host's own lattice, with a Gaussian smearing of 0.1 eV and no vibrational terms. r²SCAN relaxed the atoms to about 0.025 eV/Å, and ran climbing-image elastic bands to 0.06, at the one k-point (¼, ¼, ¼) and without the program's default test that a top has only one unstable direction. Its energies are single points with a search for lower electronic states, on a shifted 2×2×2 mesh, with a smooth cutoff centred on 570 eV, and are extrapolated to no smearing. PBEsol and RPBE have the same structures, scaled to the host's volume in that functional, with no relaxation or search of their own, so a very low barrier can come out negative. They start from r²SCAN's state, or for a foreign guest from V to Ni afresh, with a moment on it.", "search": "The learned potential PET-MAD-S 1.6 let the guest fall, up to six times, to any lower state that it found within 2 Å or behind a barrier under 0.3 eV. It then pulled it in up to 16 directions until it rested in a well 2 Å or more away, and relaxed up to six of those paths. r²SCAN ran up to four of the lowest. From r²SCAN's start, another learned potential then made bands to up to 32 points around the guest, and r²SCAN ran up to three of the lowest. Where r²SCAN met a lower start, both searches proposed again from there, for up to six rounds in all. r²SCAN's lowest band from the last start that moves the guest 1.8 Å or more is given, with any that ends in a well preferred.", "definitions": "The solution energy is the cell's with the guest, less the host's and that of an atom of the guest's element. Where the host relaxed to a lower state once the guest was taken out, that state is the reference (host_settled_by_eV). The barrier is the path's top over its start, and the top over the element is the sum of those two. Any settling of the glass along the path counts in its top and end. Where the guest's resting place includes the chief moves of a still lower state, which the same cell reached once a guest was taken out in another run, that one is the reference (host_settled_in_another_run_by_eV). An element's reference is its crystal, relaxed in each functional: face-centred cubic Pt. A rate is (kT/h) exp(−barrier/kT), with that prefactor assumed, for a guest that is already at the start. It ignores the hop back, and so is no rate of diffusion. Neighbours lie within 0.45 Å of the sum of the two covalent radii. Charges and volumes are Bader's, and are null where the program warned of unstable basins at or beside the guest, and for Be, whose charges proved erratic. Moments are Hirshfeld's, and in a host that is otherwise no magnet a small one on the cell alone may be an artefact. atoms_near lists those within 3.6 Å of the guest, by their x, y and z from it in Å. band is at the one k-point, and gives each image's distance of the guest from its start in Å, and its energy in eV. Of the other bands, an unfinished one was usually stopped as too high, so its top is no saddle, and one to no well ends under 0.05 eV below its top. band's_warnings are the program's own codes. estimated_change_at_a_relaxed_volume_eV comes from the pressures and the bulk modulus, and isn't included in any value.", "lab_check": "This missed its check. It rests on three loose measurements of Cu's activation energy, with a mark of 25% on average. The last probably includes the energy of solution, and our mean top over the element is 58% under it. We found no value that we could use for amorphous Ta–N, Ta–Si–N, Ti–Si–N, W–N or a carbide. In 32 scored cases in metallic glasses the same barrier was on average 53% off, and too low in all. So these single hops' barriers and rates shouldn't be taken for those of long-range diffusion. No solution energy was checked.", "known_errors": "Sites differ, so in nitrides and carbides a case's mean solution energy has a standard error of about 0.24 eV (34% of its typical size), and its mean barrier one of 0.23 eV (18%). In other hosts those are 0.16 eV (26%) and 0.18 eV (16%). A missed path leaves a barrier too high, and a missed site leaves a solution energy too high and usually its barrier too low. A settling of the glass that no run exposed counts as binding, and leaves a solution energy too low. The later rounds of the search lowered the first round's top by over 0.1 eV in 161 of 791 voids. In 5% of hops the motion across the top is chiefly the host's, so the barrier of the guest's own step may differ. In 15 cases, a search twice as hard from another seed moved 90 solution energies by a mean of 0.24 eV (31% of their mean size): 22 down and 14 up by over 0.1 eV, and at worst by 2.0. It moved 88 barriers by a mean of 0.29 eV (22% of their mean size): 22 down and 24 up by over 0.1 eV, and at worst by 2.5. It moved those 15 cases' mean barriers by a mean of 0.16 eV (12% of their mean size). Going from the one k-point to the mesh moved 1309 barriers of voids and vacancies by a mean of 0.05 eV (5% of their mean size), and a 3×3×3 mesh then moved 16 voids' barriers by a mean of 0.02 eV (1% of their mean size). VASP's r²SCAN, on the same structures, differed from 23 barriers by a mean of 0.005 eV (0.5% of their mean size). The test of a top's order left 13 voids' barriers unchanged, 12 of them in metallic glasses. Three more, in trial cells of nitrides, gave no comparison, as the repeat found a lower start. No larger cell was tried.", "the_host": {"cells": "3 periodic cells with no surface, chosen from four or five for a low energy and no strong Bragg peak, though so small a cell can be partly ordered or demixed. Learned potentials quenched them from the melt (NEP89, under 1 GPa, at about 600 K/ps), with springs to keep hot anions from pairing. The learned PET-MAD-S 1.6 annealed each briefly and kept whichever of 330 or more local disturbances, swaps of unlike atoms among them, lowered it, and r²SCAN relaxed it to about zero stress. Such a glass can still settle further, and a deposited film can be more porous, less pure or crystalline.", "atoms_in_a_cell": {"N": 65, "Ta": 52}, "in_r²SCAN_without_spin": {"density_g_cm3": 12.26, "one_cell's_rough_bulk_modulus_GPa": 240, "states_at_the_Fermi_level_per_eV_and_atom": 0.22, "mean_Bader_charges_e": {"N": -1.66, "Ta": 2.08}}}, "over_the_voids": {"solution_energy_eV": {"count": 6, "mean": {"r²SCAN": 0.25, "PBEsol": 0.2, "RPBE": 0.44}, "r²SCAN's_range": [-0.85, 1.39], "r²SCAN's_standard_error": 0.33, "methods'_agreement_beyond_0.05_eV": {"on_each_member's_sign": {"agree": 4, "disagree": 0, "too_close_to_tell": 2}, "on_each_pair's_order": {"agree": 13, "disagree": 2}}}, "barrier_eV": {"count": 6, "mean": {"r²SCAN": 1.72, "PBEsol": 1.46, "RPBE": 1.55}, "r²SCAN's_range": [0.8, 2.53], "r²SCAN's_standard_error": 0.31, "methods'_agreement_beyond_0.05_eV": {"on_each_member's_sign": {"agree": 6, "disagree": 0}, "on_each_pair's_order": {"agree": 12, "disagree": 3}}}, "top_over_the_element_eV": {"count": 6, "mean": {"r²SCAN": 1.97, "PBEsol": 1.65, "RPBE": 1.99}, "r²SCAN's_range": [1.38, 3.02], "r²SCAN's_standard_error": 0.24, "methods'_agreement_beyond_0.05_eV": {"on_each_member's_sign": {"agree": 6, "disagree": 0}, "on_each_pair's_order": {"agree": 9, "disagree": 4, "too_close_to_tell": 2}}}}, "voids": [{"cell": 1, "solution_energy_eV": {"r²SCAN": 0.49, "PBEsol": 0.67, "RPBE": 0.7}, "barrier_eV": {"r²SCAN": 2.53, "PBEsol": 1.86, "RPBE": 2.25}, "top_over_the_element_eV": {"r²SCAN": 3.02, "PBEsol": 2.53, "RPBE": 2.96}, "end_over_start_eV": {"r²SCAN": 0.53, "PBEsol": -0.25, "RPBE": 0.58}, "log10_of_the_hop's_rate_per_s": {"100 °C": {"r²SCAN": -21.2, "PBEsol": -12.3, "RPBE": -17.5, "spread": 8.9}, "400 °C": {"r²SCAN": -5.8, "PBEsol": -0.8, "RPBE": -3.7, "spread": 5.0}}, "in_r²SCAN": {"start's_distance_from_the_void_Å": 2.2, "at_the_start": {"neighbours": {"N": {"count": 1, "shortest_Å": 2.16, "mean_Å": 2.16}, "Ta": {"count": 7, "shortest_Å": 2.44, "mean_Å": 2.87}}, "charge_e": -0.97, "volume_Å³": 21.5, "moment_μB": 0.0, "atoms_near": "N -2.02 0.70 0.31; Ta 1.96 1.21 -0.81; N -0.03 -2.64 0.33; Ta 1.55 0.23 2.19; Ta -0.27 -2.10 -1.71; N -0.45 -0.25 2.68; Ta -1.30 1.48 2.02; N -1.32 -0.32 -2.57; Ta 2.09 -2.16 0.25; Ta -2.83 -0.70 -0.93; N 1.64 0.31 -2.74; Ta -0.17 -2.22 2.46; N 2.81 1.46 1.15; N 1.76 -1.92 2.22; N 3.30 -0.67 -0.63; N 1.27 2.91 -1.65"}, "host_atoms_displaced_over_1_Å_at_the_start": {"N": 1}, "rise_in_the_cell's_pressure_on_insertion_GPa": 2.12, "estimated_change_at_a_relaxed_volume_eV": {"solution_energy": -0.08, "barrier": 0.05}, "at_the_top": {"neighbours": {"N": {"count": 1, "shortest_Å": 2.11, "mean_Å": 2.11}, "Ta": {"count": 6, "shortest_Å": 2.56, "mean_Å": 2.81}}, "charge_e": -0.76, "volume_Å³": 21.4, "moment_μB": 0.0, "atoms_near": "N -1.50 1.32 -0.69; Ta 1.99 -1.33 -0.88; Ta -1.39 -0.70 2.06; Ta 1.52 1.10 1.84; N 1.53 0.38 -2.12; N -2.20 -1.53 0.40; N -0.52 1.45 2.39; Ta -0.16 2.87 -0.84; Ta 1.42 -1.75 1.97; Ta -3.11 0.20 -0.31; N 2.71 1.90 0.33; N 3.08 -0.58 1.49; N -0.47 -2.45 2.54; N -1.06 0.35 -3.41"}, "moving_most_across_the_top": "Ta, 3.0 Å from the guest", "at_the_end": {"neighbours": {"N": {"count": 1, "shortest_Å": 2.49, "mean_Å": 2.49}, "Ta": {"count": 6, "shortest_Å": 2.54, "mean_Å": 2.93}}, "charge_e": -0.99, "volume_Å³": 24.8, "moment_μB": 0.0}, "jump_Å": 2.6, "neighbours_left_behind": 6, "other_atoms_that_moved_over_1_Å": ["Ta 3.0", "N 1.8", "N 1.6", "N 1.5", "N 1.3", "N 1.2", "N 1.1"], "band": [[0.0, 0.0], [0.8, 1.04], [1.8, 1.47], [1.9, 1.6], [2.2, 2.5], [2.4, 2.14], [2.5, 1.61], [2.5, 1.44], [2.7, 1.96], [2.7, 1.01], [2.6, 0.46]], "other_bands'_tops_eV": ["3.38 (unfinished)", "5.04 (unfinished)"], "moved_with_spin": false, "rise_in_the_cell's_pressure_from_start_to_top_GPa": -0.91}}, {"cell": 1, "doubts": ["Some of these results are doubtful; see the notes after them."], "solution_energy_eV": {"r²SCAN": 0.79, "PBEsol": 1.22, "RPBE": 1.06}, "barrier_eV": {"r²SCAN": 0.84, "PBEsol": 0.69, "RPBE": 0.79}, "top_over_the_element_eV": {"r²SCAN": 1.63, "PBEsol": 1.91, "RPBE": 1.85}, "end_over_start_eV": {"r²SCAN": 0.59, "PBEsol": 0.32, "RPBE": 0.46}, "log10_of_the_hop's_rate_per_s": {"100 °C": {"r²SCAN": 1.6, "PBEsol": 3.6, "RPBE": 2.2, "spread": 2.0}, "400 °C": {"r²SCAN": 6.9, "PBEsol": 8.0, "RPBE": 7.2, "spread": 1.1}}, "in_r²SCAN": {"start's_distance_from_the_void_Å": 1.3, "at_the_start": {"neighbours": {"N": {"count": 2, "shortest_Å": 2.27, "mean_Å": 2.32}, "Ta": {"count": 7, "shortest_Å": 2.6, "mean_Å": 2.88}}, "charge_e": -0.9, "volume_Å³": 21.4, "moment_μB": 0.0, "atoms_near": "N -0.53 2.21 0.08; N 1.56 -0.83 1.58; Ta -2.09 1.10 1.09; Ta 1.40 -2.22 0.00; Ta -0.89 1.80 -1.92; Ta -1.78 -1.90 1.12; Ta -0.82 -1.67 -2.24; N 1.11 -1.91 -2.00; N -1.84 0.09 -2.39; N -2.26 -1.86 -0.86; Ta 0.15 -0.17 3.06; N 2.45 1.83 0.25; N 0.98 1.64 2.58; N -0.13 -3.01 1.32; Ta 1.03 2.94 1.14; N -2.80 1.78 -0.78; N 3.27 -1.00 -1.06; N 1.14 2.34 -2.47"}, "host_atoms_displaced_over_1_Å_at_the_start": {"N": 1}, "rise_in_the_cell's_pressure_on_insertion_GPa": 3.43, "estimated_change_at_a_relaxed_volume_eV": {"solution_energy": -0.21, "barrier": 0.05}, "at_the_top": {"neighbours": {"N": {"count": 2, "shortest_Å": 2.15, "mean_Å": 2.28}, "Ta": {"count": 6, "shortest_Å": 2.69, "mean_Å": 2.86}}, "charge_e": -0.4, "volume_Å³": 20.4, "moment_μB": 0.0, "atoms_near": "N -0.34 -2.12 0.10; N 2.16 -0.96 0.45; N 0.01 2.46 -0.70; Ta -2.02 1.77 -0.18; Ta 2.53 1.05 0.65; Ta -2.13 -1.79 -0.64; Ta -0.13 1.38 -2.51; N 0.62 -0.45 -2.80; Ta 2.10 -1.11 -1.67; N 1.27 1.81 1.99; N 2.43 1.13 -1.41; Ta -0.13 -2.21 2.08; N -3.02 0.06 -0.56; N -1.68 1.90 1.81; N 0.34 -0.80 3.29"}, "moving_most_across_the_top": "N, 5.4 Å from the guest", "at_the_end": {"neighbours": {"N": {"count": 2, "shortest_Å": 2.09, "mean_Å": 2.18}, "Ta": {"count": 6, "shortest_Å": 2.74, "mean_Å": 2.85}}, "charge_e": -0.57, "volume_Å³": 21.4, "moment_μB": 0.0}, "jump_Å": 2.22, "neighbours_left_behind": 6, "other_atoms_that_moved_over_1_Å": ["N 1.2"], "band": [[0.0, 0.0], [0.1, 0.11], [0.4, 0.28], [0.9, 0.73], [1.7, 0.22], [1.8, 0.21], [2.1, 0.68], [2.1, 0.67], [2.1, 0.79], [2.2, 0.75], [2.2, 0.58]], "other_bands'_tops_eV": ["1.69 (unfinished)", "1.72 (unfinished)", "1.80 (unfinished)", "3.12 (unfinished)", "3.79 (unfinished)"], "moved_with_spin": false, "rise_in_the_cell's_pressure_from_start_to_top_GPa": -0.42}, "notes_on_the_results": {"doubts": ["The motion across the top is chiefly that of other atoms, so the barrier of the hopping atom's own step may differ."]}}, {"cell": 2, "solution_energy_eV": {"r²SCAN": -0.03, "PBEsol": -0.52, "RPBE": -0.05}, "barrier_eV": {"r²SCAN": 2.0, "PBEsol": 1.46, "RPBE": 1.88}, "top_over_the_element_eV": {"r²SCAN": 1.97, "PBEsol": 0.94, "RPBE": 1.83}, "end_over_start_eV": {"r²SCAN": 1.7, "PBEsol": 1.25, "RPBE": 1.62}, "log10_of_the_hop's_rate_per_s": {"100 °C": {"r²SCAN": -14.1, "PBEsol": -6.8, "RPBE": -12.6, "spread": 7.3}, "400 °C": {"r²SCAN": -1.8, "PBEsol": 2.2, "RPBE": -1.0, "spread": 4.0}}, "host_settled_in_another_run_by_eV": {"r²SCAN": 0.66}, "in_r²SCAN": {"start's_distance_from_the_void_Å": 0.7, "at_the_start": {"neighbours": {"Ta": {"count": 7, "shortest_Å": 2.63, "mean_Å": 2.84}}, "charge_e": -1.05, "volume_Å³": 21.6, "moment_μB": 0.0, "atoms_near": "Ta 1.85 -0.74 -1.71; Ta 0.00 1.24 2.34; N -0.64 -0.84 -2.46; N -0.35 -2.42 1.18; N 0.83 2.47 0.76; Ta -0.66 -2.49 -0.91; N -2.41 1.07 -0.79; Ta -1.19 2.58 0.03; Ta 1.74 -1.86 1.33; Ta 1.71 2.19 -1.06; N 1.40 -0.23 2.72; N -2.57 -1.86 -0.16; N -1.82 0.33 2.60; Ta -2.06 -1.58 1.90; N 1.56 1.02 -2.77; N 3.20 -1.38 -0.32; Ta -2.13 0.61 -2.76; N -0.10 3.17 -1.59"}, "host_atoms_displaced_over_1_Å_at_the_start": {"Ta": 1}, "rise_in_the_cell's_pressure_on_insertion_GPa": 1.55, "estimated_change_at_a_relaxed_volume_eV": {"solution_energy": -0.03, "barrier": 0.02}, "at_the_top": {"neighbours": {"N": {"count": 3, "shortest_Å": 2.23, "mean_Å": 2.27}, "Ta": {"count": 9, "shortest_Å": 2.57, "mean_Å": 2.93}}, "charge_e": -0.85, "volume_Å³": 19.9, "moment_μB": 0.0, "atoms_near": "N 2.11 -0.14 0.71; N -0.94 -0.50 2.00; N 0.91 2.10 -0.27; Ta -0.79 -2.31 0.81; Ta -0.58 -1.29 -2.18; Ta -0.74 1.90 -1.69; Ta 2.13 0.01 -1.63; Ta 1.10 -0.47 2.53; N -1.68 2.31 0.15; N 1.34 -2.00 -1.77; Ta -0.09 2.83 1.32; Ta -2.40 0.97 1.83; Ta 2.44 -2.18 0.36; N -0.99 0.55 -3.13; N 1.37 1.76 2.61; Ta 2.77 1.88 1.03"}, "moving_most_across_the_top": "the guest", "at_the_end": {"neighbours": {"N": {"count": 2, "shortest_Å": 2.12, "mean_Å": 2.15}, "Ta": {"count": 8, "shortest_Å": 2.57, "mean_Å": 2.88}}, "charge_e": -0.88, "volume_Å³": 19.8, "moment_μB": 0.0, "cell's_moment_μB": 0.5}, "jump_Å": 2.91, "neighbours_left_behind": 4, "other_atoms_that_moved_over_1_Å": ["N 1.6", "Ta 1.1"], "band": [[0.0, 0.0], [0.0, 0.2], [0.4, 0.75], [1.2, 1.29], [1.6, 1.48], [2.0, 1.68], [2.5, 1.88], [2.9, 1.69], [2.9, 1.56], [2.9, 1.61]], "band's_warnings": ["neb_end_point"], "other_bands'_tops_eV": ["1.88", "2.50 (unfinished)", "4.05 (unfinished)", "3.68 (unfinished)"], "moved_with_spin": false, "rise_in_the_cell's_pressure_from_start_to_top_GPa": -0.38}}, {"cell": 2, "doubts": ["Some of these results are doubtful; see the notes after them."], "solution_energy_eV": {"r²SCAN": -0.28, "PBEsol": -0.39, "RPBE": -0.03}, "barrier_eV": {"r²SCAN": 1.66, "PBEsol": 1.74, "RPBE": 1.51}, "top_over_the_element_eV": {"r²SCAN": 1.38, "PBEsol": 1.35, "RPBE": 1.49}, "end_over_start_eV": {"r²SCAN": 1.65, "PBEsol": 1.74, "RPBE": 1.47}, "log10_of_the_hop's_rate_per_s": {"100 °C": {"r²SCAN": -9.5, "PBEsol": -10.7, "RPBE": -7.5, "spread": 3.2}, "400 °C": {"r²SCAN": 0.7, "PBEsol": 0.1, "RPBE": 1.8, "spread": 1.7}}, "host_settled_in_another_run_by_eV": {"r²SCAN": 0.6}, "in_r²SCAN": {"start's_distance_from_the_void_Å": 0.3, "at_the_start": {"neighbours": {"N": {"count": 1, "shortest_Å": 2.22, "mean_Å": 2.22}, "Ta": {"count": 7, "shortest_Å": 2.59, "mean_Å": 2.7}}, "charge_e": -1.33, "volume_Å³": 21.1, "moment_μB": 0.0, "atoms_near": "N -2.07 -0.23 -0.77; Ta 1.92 -1.74 0.08; Ta 1.65 0.41 2.00; Ta 0.52 2.52 -0.54; Ta -2.12 -0.83 1.33; Ta -1.19 -2.15 -1.26; Ta -2.25 1.71 -0.13; Ta 1.20 -0.47 -2.52; N 1.03 -1.69 2.09; N 2.12 1.99 0.64; N 2.80 -0.27 -1.23; N -0.82 -0.75 -3.01; N 0.42 -3.23 -0.37; N -1.21 2.47 -1.84; N -1.02 3.06 1.03; N 1.47 2.03 -2.30; N -2.81 1.16 1.75"}, "host_atoms_displaced_over_1_Å_at_the_start": {"N": 2, "Ta": 1}, "rise_in_the_cell's_pressure_on_insertion_GPa": 1.38, "estimated_change_at_a_relaxed_volume_eV": {"solution_energy": -0.04, "barrier": -0.03}, "at_the_top": {"neighbours": {"N": {"count": 1, "shortest_Å": 2.25, "mean_Å": 2.25}, "Ta": {"count": 6, "shortest_Å": 2.47, "mean_Å": 2.82}}, "charge_e": -0.93, "volume_Å³": 22.6, "moment_μB": 0.0, "atoms_near": "N -1.33 1.80 -0.23; Ta 2.00 -1.05 1.00; N 2.41 0.56 -0.65; Ta 1.09 1.11 -2.11; Ta -2.24 0.34 -1.39; Ta -1.81 -2.19 0.17; Ta 0.17 2.81 0.62; N -2.90 -0.28 0.49; N -1.79 -1.62 -1.87; N 0.79 -1.04 2.80; N 0.36 2.10 2.54; N -1.17 1.13 -3.01; N 1.21 -3.09 0.95; Ta -2.75 1.73 1.21; N 0.99 3.00 -1.48"}, "moving_most_across_the_top": "the guest", "at_the_end": {"neighbours": {"N": {"count": 1, "shortest_Å": 2.33, "mean_Å": 2.33}, "Ta": {"count": 7, "shortest_Å": 2.48, "mean_Å": 2.85}}, "charge_e": -1.08, "volume_Å³": 22.2, "moment_μB": 0.0}, "jump_Å": 2.15, "neighbours_left_behind": 4, "other_atoms_that_moved_over_1_Å": [], "band": [[0.0, 0.0], [0.1, 0.06], [0.1, 0.04], [0.4, 0.47], [1.3, 1.58], [1.8, 1.75], [2.1, 1.66]], "other_bands'_tops_eV": ["1.91", "4.59 (unfinished)", "4.61 (unfinished)"], "moved_with_spin": false, "rise_in_the_cell's_pressure_from_start_to_top_GPa": 0.44}, "notes_on_the_results": {"doubts": ["The end lies under 0.05 eV below the top, on the band or in the single points, so the guest may fall straight back."]}}, {"cell": 3, "solution_energy_eV": {"r²SCAN": -0.85, "PBEsol": -0.93, "RPBE": -0.56}, "barrier_eV": {"r²SCAN": 2.49, "PBEsol": 2.21, "RPBE": 2.13}, "top_over_the_element_eV": {"r²SCAN": 1.64, "PBEsol": 1.29, "RPBE": 1.57}, "end_over_start_eV": {"r²SCAN": 2.35, "PBEsol": 2.0, "RPBE": 2.01}, "log10_of_the_hop's_rate_per_s": {"100 °C": {"r²SCAN": -20.7, "PBEsol": -17.0, "RPBE": -15.9, "spread": 4.8}, "400 °C": {"r²SCAN": -5.5, "PBEsol": -3.4, "RPBE": -2.8, "spread": 2.7}}, "in_r²SCAN": {"start's_distance_from_the_void_Å": 1.5, "at_the_start": {"neighbours": {"Ta": {"count": 9, "shortest_Å": 2.65, "mean_Å": 3.0}}, "charge_e": -1.23, "volume_Å³": 23.7, "moment_μB": 0.0, "atoms_near": "N 0.96 0.95 -2.14; Ta 0.57 2.18 1.39; Ta -1.23 -2.13 1.18; Ta 1.40 -2.43 0.08; Ta 1.11 -0.48 2.65; Ta 2.70 0.54 -1.03; Ta -1.90 0.80 2.18; N -2.79 -0.69 0.93; Ta -2.82 0.97 -0.53; N 2.08 2.29 -0.05; N -2.24 0.10 -2.13; N 0.72 -2.46 2.08; N -0.48 -3.24 -0.43; N -0.16 1.13 3.12; N 2.97 -1.38 -0.75; Ta 0.78 3.05 -1.50; Ta -0.72 0.68 -3.34"}, "host_atoms_displaced_over_1_Å_at_the_start": {"N": 1}, "rise_in_the_cell's_pressure_on_insertion_GPa": 0.85, "estimated_change_at_a_relaxed_volume_eV": {"solution_energy": -0.01, "barrier": -0.09}, "at_the_top": {"neighbours": {"N": {"count": 1, "shortest_Å": 2.28, "mean_Å": 2.28}, "Ta": {"count": 7, "shortest_Å": 2.54, "mean_Å": 3.03}}, "charge_e": -0.71, "volume_Å³": 23.4, "moment_μB": 0.0, "atoms_near": "N 0.59 2.05 -0.81; N -1.11 -1.38 -1.83; Ta 1.02 -1.84 1.43; Ta 2.23 1.30 0.41; N -2.47 0.93 -0.64; N 2.64 -0.61 0.90; N -1.13 -2.50 1.06; Ta -1.22 1.90 -1.92; Ta -0.34 -2.91 -0.92; Ta 0.33 -0.79 -3.15; Ta -1.55 -1.24 2.59; N 1.76 -2.81 -0.59; Ta 1.65 1.76 -2.54"}, "moving_most_across_the_top": "the guest", "at_the_end": {"neighbours": {"N": {"count": 2, "shortest_Å": 2.19, "mean_Å": 2.24}, "Ta": {"count": 6, "shortest_Å": 2.62, "mean_Å": 2.83}}, "charge_e": -0.67, "volume_Å³": 22.1, "moment_μB": 0.0}, "jump_Å": 2.2, "neighbours_left_behind": 6, "other_atoms_that_moved_over_1_Å": [], "band": [[0.0, 0.0], [0.1, 0.12], [0.1, 0.39], [0.5, 1.05], [1.1, 1.84], [1.7, 2.33], [2.2, 2.19]], "other_bands'_tops_eV": ["3.22", "3.24 (to no well)", "4.18 (unfinished)", "4.33 (unfinished)", "6.65 (unfinished)"], "moved_with_spin": false, "rise_in_the_cell's_pressure_from_start_to_top_GPa": 1.53}}, {"cell": 3, "solution_energy_eV": {"r²SCAN": 1.39, "PBEsol": 1.13, "RPBE": 1.53}, "barrier_eV": {"r²SCAN": 0.8, "PBEsol": 0.78, "RPBE": 0.72}, "top_over_the_element_eV": {"r²SCAN": 2.19, "PBEsol": 1.91, "RPBE": 2.25}, "end_over_start_eV": {"r²SCAN": 0.27, "PBEsol": 0.27, "RPBE": 0.2}, "log10_of_the_hop's_rate_per_s": {"100 °C": {"r²SCAN": 2.1, "PBEsol": 2.3, "RPBE": 3.1, "spread": 1.0}, "400 °C": {"r²SCAN": 7.2, "PBEsol": 7.3, "RPBE": 7.7, "spread": 0.5}}, "in_r²SCAN": {"start's_distance_from_the_void_Å": 0.1, "at_the_start": {"neighbours": {"N": {"count": 3, "shortest_Å": 2.09, "mean_Å": 2.2}, "Ta": {"count": 6, "shortest_Å": 2.62, "mean_Å": 2.86}}, "charge_e": -0.06, "volume_Å³": 17.5, "moment_μB": 0.0, "atoms_near": "N 1.02 -1.57 0.92; N -1.12 1.83 0.03; N 0.11 0.47 -2.31; Ta 0.27 -0.63 2.52; N -2.41 -0.25 -1.14; Ta 0.84 2.50 0.88; N 2.47 1.22 0.52; Ta 2.65 -1.04 -0.22; Ta -0.80 -1.54 -2.32; N 0.26 1.46 2.55; Ta -2.81 0.76 0.73; Ta -0.65 2.35 -1.79; N 1.43 -2.01 -1.78; N -1.31 -2.70 -0.70; N -1.47 -1.49 2.45; N 1.07 3.07 -1.08"}, "host_atoms_displaced_over_1_Å_at_the_start": {}, "rise_in_the_cell's_pressure_on_insertion_GPa": 1.22, "estimated_change_at_a_relaxed_volume_eV": {"solution_energy": -0.03, "barrier": -0.01}, "at_the_top": {"neighbours": {"N": {"count": 3, "shortest_Å": 2.07, "mean_Å": 2.23}, "Ta": {"count": 7, "shortest_Å": 2.63, "mean_Å": 3.01}}, "charge_e": -0.08, "volume_Å³": 18.2, "moment_μB": 0.0, "atoms_near": "N 1.58 -0.97 0.91; N -1.78 0.35 -1.24; N -0.85 -2.10 -0.88; Ta 0.81 -0.06 2.50; N -0.71 2.57 -0.15; Ta -0.35 -0.90 -2.52; N -0.96 -0.93 2.41; Ta -2.30 1.43 0.64; N 0.55 1.19 -2.55; N 1.90 -1.34 -1.89; Ta 3.08 -0.39 -0.38; Ta 1.37 -2.90 -0.28; N 0.74 2.01 2.42; Ta 1.24 2.95 0.67; N 2.86 1.72 0.32; Ta -2.83 -1.53 -1.01"}, "moving_most_across_the_top": "the guest", "at_the_end": {"neighbours": {"N": {"count": 2, "shortest_Å": 1.93, "mean_Å": 1.96}, "Ta": {"count": 7, "shortest_Å": 2.7, "mean_Å": 2.96}}, "charge_e": -0.09, "volume_Å³": 19.5, "moment_μB": 0.0}, "jump_Å": 2.19, "neighbours_left_behind": 6, "other_atoms_that_moved_over_1_Å": [], "band": [[0.0, 0.0], [0.3, 0.24], [0.8, 0.74], [1.3, 0.55], [1.7, 0.35], [1.9, 0.45], [2.2, 0.26]], "other_bands'_tops_eV": ["0.74", "2.13", "1.30 (unfinished)", "2.67 (unfinished)"], "proposed_paths_that_gave_no_band": 1, "moved_with_spin": false, "rise_in_the_cell's_pressure_from_start_to_top_GPa": 0.25}}], "run_times": ["a search for paths on the learned potential PET-MAD-S 1.6 (118 atoms): 7,138 s on 16 vCPUs (AMD EPYC).", "r²SCAN relaxations and elastic bands in our DFT code, for a guest in a void, 13 runs (118 atoms): 32 to 175 s each on one H200.", "searches for saddles and their ends with a learned potential, and not DFT, 6 runs (118 atoms): 42 to 289 s each on one shared H100.", "searches for lower electronic states, and single points in r²SCAN, PBEsol and RPBE, in our DFT code, 10 runs (117 to 118 atoms): 44 to 169 s each on one H200.", "a search for paths on the learned potential PET-MAD-S 1.6 (118 atoms): 1,249 s on 4 vCPUs (AMD EPYC).", "r²SCAN relaxation of an element's crystal in our DFT code (1 atoms): 10 s on 8 vCPUs (AMD EPYC).", "PBEsol relaxation of an element's crystal in our DFT code (1 atoms): 7 s on 8 vCPUs (AMD EPYC).", "RPBE relaxation of an element's crystal in our DFT code (1 atoms): 7 s on 8 vCPUs (AMD EPYC)."]}